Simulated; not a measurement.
{"formula": "Mg3Hf2ZrN6", "space_group": "C2/m", "property": "Seebeck coefficient against doping and temperature", "of": {"carriers": "electrons"}, "method": {"name": "Boltzmann equation at a constant relaxation time, on HSE06's bands with spin–orbit coupling, as our own script fitted them to its levels and r²SCAN's", "program": "The DFT code and BoltzTraP2 26.3.1", "known_error": "In our only tests with gaps over 1 eV in r²SCAN, on three oxides and TiCoSb, whose gaps reach 2.2 eV, it fell short of all 14 measured coefficients, typically by a third."}, "notes": ["BoltzTraP2 interpolated the bands from 625 k-points that symmetry leaves distinct, and misses further points near the edges by about 2 meV.", "Each mass is that of one parabolic band with as many electrons and the same conductivity or Seebeck coefficient.", "The values without an axis are for grains of all orientations side by side. In so low a symmetry the axes are the conductivity's principal ones, which are found anew at each doping and temperature.", "While one sign of carrier conducts, the coefficient depends on how the relaxation time changes with energy, and not on its length. The second set of values has scattering in proportion to the density of states, which in doped crystals missed measurements by more, nearly always falling short, and sometimes had the wrong sign.", "The highest power factor is sought among the dopings of 10¹⁷ to 10²¹ per cm³ that give the coefficient the carriers' own sign, and leave the Fermi level within 0.5 eV of the gap.", "Doping only moves the Fermi level in the static crystal's bands, which is crude at 10²¹ per cm³. Phonon drag and polarons are left out, and whether the crystal can be so doped or so heated isn't calculated.", "The remaining notes are on the crystal's structure and ground state.", "The gap in r²SCAN is typically 20 to 30% too narrow, by our tests."], "values": {"net_doping_per_cm3": [1e+18, 1e+19, 1e+20, 1e+21], "seebeck_coefficient_microvolt_per_K": {"300 K": [-486, -290, -118, -30], "600 K": [-578, -380, -193, -59], "900 K": [-632, -434, -242, -85]}, "seebeck_coefficient_with_scattering_by_density_of_states_microvolt_per_K": {"300 K": [-435, -242, -84, -17], "600 K": [-527, -330, -148, -33], "900 K": [-580, -383, -194, -51]}, "seebeck_coefficient_by_axis_microvolt_per_K": {"best conducting": {"300 K": [-485, -290, -118, -30], "600 K": [-577, -380, -192, -58], "900 K": [-632, -434, -243, -84]}, "second": {"300 K": [-486, -291, -119, -30], "600 K": [-579, -381, -194, -61], "900 K": [-633, -435, -242, -88]}, "third": {"300 K": [-486, -290, -118, -29], "600 K": [-577, -380, -192, -58], "900 K": [-630, -433, -240, -84]}}, "conductivity_over_relaxation_time_1e18_per_ohm_m_s": {"300 K": [0.078, 0.77, 7.5, 67], "600 K": [0.075, 0.74, 7.3, 66], "900 K": [0.072, 0.72, 7.1, 65]}, "conductivity_over_relaxation_time_by_axis_1e18_per_ohm_m_s": {"best conducting": {"300 K": [0.08, 0.8, 7.8, 71], "600 K": [0.077, 0.77, 7.6, 69], "900 K": [0.074, 0.74, 7.3, 68]}, "second": {"300 K": [0.079, 0.79, 7.7, 68], "600 K": [0.076, 0.76, 7.5, 68], "900 K": [0.074, 0.74, 7.3, 67]}, "third": {"300 K": [0.073, 0.73, 7.1, 62], "600 K": [0.07, 0.7, 6.9, 61], "900 K": [0.068, 0.68, 6.7, 60]}}, "fermi_level_above_the_conduction_band_bottom_eV": {"300 K": [-0.08, -0.02, 0.07, 0.35], "600 K": [-0.22, -0.1, 0.04, 0.34], "900 K": [-0.38, -0.2, 0.0, 0.33]}, "conductivity_mass_in_electron_masses": {"300 K": [0.36, 0.36, 0.37, 0.42], "600 K": [0.38, 0.38, 0.38, 0.43], "900 K": [0.39, 0.39, 0.4, 0.43]}, "seebeck_mass_in_electron_masses": {"300 K": [0.94, 0.94, 0.96, 1.0], "600 K": [0.96, 0.96, 0.97, 1.0], "900 K": [0.97, 0.98, 0.98, 1.0]}, "highest_power_factor_over_relaxation_time_1e10_W_per_m_K2_s": {"300 K": 11, "600 K": 30, "900 K": 53}, "doping_at_that_power_factor_per_cm3": {"300 K": 8e+19, "600 K": 2e+20, "900 K": 4e+20}, "seebeck_coefficient_at_that_power_factor_microvolt_per_K": {"300 K": -133, "600 K": -134, "900 K": -137}, "gap_of_these_bands_eV": 2.09}, "structure": {"cell": {"a": 5.529, "b": 9.576, "c": 5.443, "beta": 109.79}, "sites": [["Mg", "2a", 0, 0, 0], ["Mg", "4g", 0, 0.333, 0], ["Hf", "4h", 0, 0.1667, 0.5], ["Zr", "2d", 0, 0.5, 0.5], ["N", "4i", 0.2437, 0, 0.7377], ["N", "8j", 0.2468, 0.3322, 0.7372]], "relaxed_in": "r²SCAN", "starting_structure": "a calculated one from the Alexandria database"}, "ground_state": {"method": "r²SCAN", "program": "dft", "energy_above_hull_meV_per_atom": 13, "magnetic_order": "none"}, "notes_on_the_results": {"notes": ["The bands are r²SCAN's, corrected by a fit to HSE06's own levels at 40 k-points. Near the edges the fit misses a point that is left out of it by about 4 meV, on average.", "The bands have a gap of 2.09 eV, against a gap of 1.50 eV in r²SCAN with spin–orbit coupling.", "Within 0.3 eV of their bottom, the conduction bands have minima at the zone-boundary point k = (0.5, 0.5, −0.5) (2 valleys) and at the zone-boundary point k = (0, 1, 0) (one valley). Here k is in the reciprocal axes of the conventional cell. Valleys with a barrier of under 15 meV between them count as one."]}, "run_times": {"this_property": ["r²SCAN+SOC single point with band energies, 10 runs (12 atoms, 80 k-points): from 7 s (bands at 10 k-points) to 38 s (bands at 102 k-points) on 16 vCPUs, summing to 3.6 min.", "Gaussian-process model of a hybrid's correction to the bands, 3 runs: 1 to 2 s each on 4 vCPUs (Intel Xeon), summing to 5 s.", "HSE06+SOC single point with band energies, 2 runs (12 atoms, 3×3×3 k-mesh, light settings): 68 s (bands at 12 k-points) and 1.8 min (bands at 18 k-points) on 16 vCPUs (Intel Xeon).", "BoltzTraP2, band interpolation and Boltzmann transport (12 atoms, 8 bands, 625 irreducible k-points): 9 s on 4 vCPUs (Intel Xeon).", "BoltzTraP2, band interpolation and search for valleys (12 atoms, 8 bands, 625 irreducible k-points): 5 s on 4 vCPUs (Intel Xeon).", "Together these used 1.8 vCPU-hours."]}}